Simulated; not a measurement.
{"formula": "La3Ni7Rh2", "space_group": "R-3m", "property": "plasma frequency and Fermi velocity", "method": {"name": "r²SCAN", "program": "The DFT code and BoltzTraP2 26.3.1", "known_error": "In our tests on 28 metals, its plasma frequencies missed the measured ones by 13% in the median and were mostly too high, most of all in the magnets Fe and FeSn, at 1.7 and 2.6 times the measured."}, "notes": ["BoltzTraP2 interpolated the bands from 290 irreducible k-points. The sums over the Fermi surface are at 300 K, without spin–orbit coupling. The plasma frequency is Drude's, unscreened. All electrons are taken to have one mean free path λ, which isn't calculated. Correlations that make electrons heavier are left out.", "These are the figures of the magnetic order that is given, and can change much with that order."], "caution": "The crystal's structure or ground state is in some doubt; see the notes after the results.", "structure": {"cell": {"a": 5.064, "c": 25.5}, "sites": [["La", "3a", 0, 0, 0], ["La", "6c", 0, 0, 0.1382], ["Ni", "3b", 0, 0, 0.5], ["Ni", "18h", 0.1651, 0.8349, 0.4167], ["Rh", "6c", 0, 0, 0.3305]], "relaxed_in": "r²SCAN", "starting_structure": "a calculated one from the Open Quantum Materials Database"}, "values": {"plasma_frequency_eV": 2.27, "rms_fermi_velocity_1e5_m_per_s": 2.14, "resistivity_times_mean_free_path_1e-16_ohm_m2": 23.6, "lowest_plasma_frequency_eV": 2.24, "highest_plasma_frequency_eV": 2.32, "resistivity_times_mean_free_path_along_best_axis_1e-16_ohm_m2": 22.6, "resistivity_times_mean_free_path_along_worst_axis_1e-16_ohm_m2": 24.1, "spin_polarisation_of_current_percent": 10}, "ground_state": {"method": "r²SCAN", "program": "dft", "energy_above_hull_meV_per_atom": 98, "magnetic_order": "ferromagnetic", "kind_of_order_is_decided_in_this_method": false}, "notes_on_the_results": {"notes": ["The plasma frequency is 2.24 eV in the ab plane and 2.32 along c, with a root mean square of 2.27.", "The resistivity times λ is 24.1 × 10⁻¹⁶ Ω m² in the ab plane and 22.6 along c, with a harmonic mean of 23.6.", "The mean plasma frequency is 1.68 eV for the majority spin and 1.52 eV for the minority spin, which add in squares. In these sums the two spins have 0.20 and 0.48 states per eV and atom, with root-mean-square velocities of 2.93 and 1.71 × 10⁵ m/s. With one relaxation time, the current's spin polarisation is 10%, in favour of the majority spin.", "The remaining notes are on the crystal's structure and ground state.", "The magnetic order is undecided, since the lowest states are too close to rank with confidence. DFT often gives a metal weak moments that the real one lacks, so this one's may not be real.", "The ground state leaves out spin–orbit coupling, which is strong on Rh, and can change or remove the moments, and with them the order and any gap."]}, "run_times": {"this_property": ["r²SCAN single point with band energies, 5 runs (12 atoms, 512 k-points, spin-polarised): from 33 s (bands at 58 k-points) to 79 s (bands at 320 k-points) on 16 vCPUs, summing to 4.0 min.", "BoltzTraP2, band interpolation and Boltzmann transport, 3 runs (12 atoms, 19 bands): from 5 s (132 irreducible k-points) to 6 s (290 irreducible k-points) on 4 vCPUs (AMD EPYC), summing to 17 s.", "Together these used 65 vCPU-minutes."]}}